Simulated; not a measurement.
{"formula": "Sc2MgSiC", "space_group": "P4/mmm", "property": "plasma frequency and Fermi velocity", "method": {"name": "r²SCAN", "program": "The DFT code and BoltzTraP2 26.3.1", "known_error": "In our tests on 28 metals, its plasma frequencies missed the measured ones by 13% in the median and were mostly too high, most of all in the magnets Fe and FeSn, at 1.7 and 2.6 times the measured."}, "notes": ["BoltzTraP2 interpolated the bands from 576 irreducible k-points. The sums over the Fermi surface are at 300 K, without spin–orbit coupling. The plasma frequency is Drude's, unscreened. All electrons are taken to have one mean free path λ, which isn't calculated. Correlations that make electrons heavier are left out."], "structure": {"cell": {"a": 4.457, "c": 4.223}, "sites": [["Sc", "2e", 0, 0.5, 0.5], ["Mg", "1a", 0, 0, 0], ["Si", "1c", 0.5, 0.5, 0], ["C", "1b", 0, 0, 0.5]], "relaxed_in": "r²SCAN", "starting_structure": "a calculated one from the Alexandria database"}, "values": {"plasma_frequency_eV": 2.02, "rms_fermi_velocity_1e5_m_per_s": 5.5, "resistivity_times_mean_free_path_1e-16_ohm_m2": 67.2, "lowest_plasma_frequency_eV": 1.88, "highest_plasma_frequency_eV": 2.29, "resistivity_times_mean_free_path_along_best_axis_1e-16_ohm_m2": 53.3, "resistivity_times_mean_free_path_along_worst_axis_1e-16_ohm_m2": 77.3}, "ground_state": {"method": "r²SCAN", "program": "dft", "energy_above_hull_meV_per_atom": 23, "magnetic_order": "none"}, "notes_on_the_results": {"notes": ["The plasma frequency is 1.88 eV in the ab plane and 2.29 along c, with a root mean square of 2.02. On their own k-mesh, these sums have 0.087 states per eV and atom at the Fermi level.", "The resistivity times λ is 77.3 × 10⁻¹⁶ Ω m² in the ab plane and 53.3 along c, with a harmonic mean of 67.2."]}, "run_times": {"this_property": ["r²SCAN single point with band energies, 4 runs (5 atoms, 588 k-points): from 7 s (bands at 100 k-points) to 12 s (bands at 320 k-points) on 4 vCPUs (AMD EPYC), summing to 42 s.", "r²SCAN single point with band energies (5 atoms, 588 k-points, bands at 576 k-points): 6 s on 16 vCPUs (AMD EPYC).", "BoltzTraP2, band interpolation and Boltzmann transport, 3 runs (5 atoms, 3 bands): from 3 s (100 irreducible k-points) to 4 s (576 irreducible k-points) on 4 vCPUs (Intel Xeon), summing to 10 s.", "Together these used 5.1 vCPU-minutes."]}}